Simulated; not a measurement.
{"formula": "La4Ge2C", "space_group": "Cmce", "property": "band gap", "method": {"name": "HSE06, without phonons or spin–orbit coupling", "program": "dft", "known_error": "In our tests HSE06 closed several narrow gaps, of up to 0.3 eV, and an optical one of 0.75 eV. A zero can also be false where the real crystal has a lower symmetry."}, "caution": "The crystal's structure or ground state is in some doubt; see the notes after the results.", "structure": {"cell": {"a": 6.975, "b": 15.509, "c": 7.497}, "sites": [["La", "8e", 0.25, 0.0241, 0.25], ["La", "8f", 0, 0.1718, 0.9295], ["Ge", "8f", 0, 0.135, 0.5351], ["C", "4a", 0, 0, 0]], "relaxed_in": "r²SCAN", "starting_structure": "a calculated one from the Alexandria database"}, "values": {"band_gap_eV": 0.0}, "ground_state": {"method": "r²SCAN", "program": "dft", "energy_above_hull_meV_per_atom": 91, "band_gap_eV": 0.0, "magnetic_order": "none"}, "notes_on_the_results": {"notes": ["The valence and conduction bands overlap, by at least 0.09 eV.", "The remaining notes are on the crystal's structure and ground state.", "The ground state's bands, in r²SCAN, touch or overlap only slightly, and that functional can close a real gap."]}, "run_times": {"this_property": ["HSE06 single point with band energies (14 atoms, 36 k-points, bands at 13 k-points): 65 s on 16 vCPUs (Intel Xeon)."]}}